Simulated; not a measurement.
{"formula": "C6H5N3O2", "space_group": "P2_12_12_1", "property": "Bader charges", "method": {"name": "r²SCAN+rVV10, with Bader's analysis of the density", "program": "our DFT code", "known_error": "In our tests on over 100 crystals, our DFT code's and VASP's mean charges of an element differed by 0.01 e in the median, and by about 0.3 e at most, in perchlorates, where our DFT code's match a calculation with all the electrons."}, "notes": ["Sites are numbered by element in the order of the structure's list, and are given only where an element's atoms differ by 0.05 e or more.", "A Bader charge is not an oxidation state: in a salt it's usually smaller, and in an alloy it also counts how the atoms share the space.", "Our own script averages the atoms' charges, and gives any maximum of the density on a bond between two like atoms of a non-metal or metalloid to those atoms.", "The remaining notes are on the crystal's structure and ground state.", "In a crystal of molecules, the gap in r²SCAN+rVV10 was typically 35 to 45% narrower than by G₀W₀ in our tests."], "structure": {"cell": {"a": 3.898, "b": 6.847, "c": 22.744}, "sites": [["C", "4a", 0.0556, 0.1421, 0.1792], ["C", "4a", 0.1726, 0.3907, 0.4461], ["C", "4a", 0.176, 0.8368, 0.1502], ["C", "4a", 0.1614, 0.4368, 0.9616], ["C", "4a", 0.2253, 0.9763, 0.1952], ["C", "4a", 0.2089, 0.3025, 0.9165], ["H", "4a", 0.0338, 0.2835, 0.1995], ["H", "4a", 0.0225, 0.4118, 1.0018], ["H", "4a", 0.1501, 0.251, 0.4671], ["H", "4a", 0.1225, 0.0436, 0.7342], ["H", "4a", 0.1142, 0.156, 0.9099], ["O", "4a", -0.0065, 0.9187, 0.819], ["O", "4a", 0.2898, 0.4382, 0.5971], ["N", "4a", -0.0288, 0.9218, 0.1074], ["N", "4a", 0.0984, 0.608, 0.3749], ["N", "4a", 0.2027, 0.3468, 0.6429]], "relaxed_in": "r²SCAN+rVV10", "starting_structure": "a measured one from the Crystallography Open Database"}, "values": {"mean_charges_e": {"C": 0.34, "H": 0.16, "O": -0.58, "N": -0.56}, "charges_of_unlike_sites_e": {"C1": 0.34, "C2": 0.37, "C3": 0.89, "C4": 0.02, "C5": 0.05, "C6": 0.36, "H1": 0.16, "H2": 0.12, "H3": 0.15, "H4": 0.17, "H5": 0.21, "N1": -0.9, "N2": -0.9, "N3": 0.12}, "mean_basin_volumes_Å3": {"C": 10.5, "H": 5.6, "O": 16.9, "N": 8.9}}, "ground_state": {"method": "r²SCAN+rVV10", "program": "our DFT code", "energy_above_hull_meV_per_atom": 511, "magnetic_order": "none"}, "notes_on_the_results": {"notes": ["The remaining notes are on the crystal's structure and ground state.", "Its volume ends 5% smaller than in the measured structure from which it began. The calculation leaves out thermal and zero-point expansion."]}, "run_times": {"this_property": ["Our DFT code, r²SCAN+rVV10 single point with Bader charges (64 atoms, 60 k-points): 36 s on 16 vCPUs (AMD EPYC)."]}}